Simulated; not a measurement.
{"formula": "Rb3Ac2PuTe6", "space_group": "C2/m", "property": "orbital make-up of the electronic states", "method": {"name": "r²SCAN+rVV10, with Löwdin's projections of the states", "program": "our DFT code", "known_error": "In our tests on 61 crystals, our DFT code and VASP agreed within 0.05 eV on a centre and 1 point on a share nine times in ten, but another choice of orbitals often changes a share by 10 to 60% of itself, and typically moves a centre by 0.1 eV, or by 0.3 for an early metal's d and 0.7 for a metal's p."}, "notes": ["Our DFT code projects the states on free atoms' orbitals, made orthogonal by Löwdin's method, and our own script averages over energy, so counts and shares are approximate.", "A shell's centre is the mean energy of the middle 80% of its filled states, over all its element's atoms, and its marks are the means around their 10% and 90% points. Its count includes its share of the bonds, so a formally empty shell has one too.", "Energies are from the valence-band top, and states are counted down to −12 eV, or −17 for Rb 4p, Ac 6d, Pu 6d, Te 5s and Te 5p. A shell may have gaps between its marks, so its centre is a mean and needn't be a level. Weight in a distant band can pull a mark far out, and the centre too.", "In reality the 5f states of Pu are much changed by spin–orbit coupling and by correlation, which are left out, so their figures are only a rough guide.", "The shares of the highest filled and the lowest empty state are means over any states that are degenerate with them. Those within 0.3 eV can differ, since a flatter band nearby can outweigh that state.", "The rest of the states lies in shells that aren't named, such as most elements' outer s, or in no orbital, as between the atoms. Most metals' empty p shells aren't projected on, so their neighbours' counts and shares take in part of that weight.", "The d shells of Ac and Pu are wide enough to take in part of the neighbours' states, so their weight in the filled states can be too high.", "The f shell of Ac is empty in the free atom, so its count is mixed in from other states, and its weight in the filled states depends much on the projection.", "These states are calculated without spin–orbit coupling, which would split Rb 4p and Te 5p.", "The remaining notes are on the crystal's structure and ground state.", "A partly filled 5f shell has several states in r²SCAN, and a calculation can end in one that is up to 0.1 eV per atom above the lowest, with another gap and another ranking of the magnetic orders.", "With moments on an open 5f shell, the gap in r²SCAN+rVV10 was typically one to two thirds of HSE06's in our tests, both without spin–orbit coupling, which may narrow them.", "r²SCAN+rVV10 can choose the wrong magnetic order, or give one to a crystal that really has none."], "caution": "The crystal's structure or ground state is in some doubt; see the notes after the results.", "structure": {"cell": {"a": 8.28, "b": 14.292, "c": 8.859, "beta": 108.14}, "sites": [["Rb", "2a", 0, 0, 0], ["Rb", "4g", 0, 0.33, 0], ["Ac", "4h", 0, 0.1662, 0.5], ["Pu", "2d", 0, 0.5, 0.5], ["Te", "4i", 0.2506, 0, 0.7134], ["Te", "8j", 0.2308, 0.3398, 0.712]], "relaxed_in": "r²SCAN+rVV10", "starting_structure": "a calculated one from the Alexandria database"}, "values": {"filled_shells": {"Rb 4p": {"electrons_per_atom": 6.0, "centre_eV": -11.06, "lower_mark_eV": -11.2, "upper_mark_eV": -10.7}, "Ac 6d": {"electrons_per_atom": 1.8, "centre_eV": null, "lower_mark_eV": null, "upper_mark_eV": -1.2}, "Ac 5f": {"electrons_per_atom": 0.4, "centre_eV": -2.31, "lower_mark_eV": -9.8, "upper_mark_eV": -0.6}, "Pu 6d": {"electrons_per_atom": 2.0, "centre_eV": null, "lower_mark_eV": null, "upper_mark_eV": -1.3}, "Pu 5f": {"electrons_per_atom": 5.3, "centre_eV": -0.62, "lower_mark_eV": -1.5, "upper_mark_eV": -0.1}, "Te 5s": {"electrons_per_atom": 1.7, "centre_eV": -9.87, "lower_mark_eV": -10.6, "upper_mark_eV": -9.6}, "Te 5p": {"electrons_per_atom": 4.7, "centre_eV": -1.53, "lower_mark_eV": -2.5, "upper_mark_eV": -0.8}}, "shares_within_0.3_eV_of_the_valence_band_top_percent": {"Pu 5f": 82, "Te 5p": 15, "Ac 6d": 1, "Ac 5f": 1, "the rest": 1}, "shares_within_0.3_eV_of_the_conduction_band_bottom_percent": {"Pu 5f": 87, "Te 5p": 8, "Ac 6d": 2, "Ac 5f": 1, "the rest": 1}, "shares_of_the_highest_filled_state_percent": {"Te 5p": 62, "Pu 5f": 31, "Ac 5f": 6, "the rest": 1}, "shares_of_the_lowest_empty_state_percent": {"Pu 5f": 92, "Te 5p": 4, "Ac 6d": 3, "Te 5s": 1, "the rest": 1}, "other_spins_edge_below_the_valence_band_top_eV": 0.43, "other_spins_edge_above_the_conduction_band_bottom_eV": 0.9, "top_and_bottom_have_opposite_spins": false}, "ground_state": {"method": "r²SCAN+rVV10", "program": "our DFT code", "energy_above_hull_meV_per_atom": 5, "magnetic_order": "ferromagnetic", "kind_of_order_is_decided_in_this_method": false}, "notes_on_the_results": {"notes": ["Part of Ac 6d lies far down, among the s bands, which pull its lower mark down to −9.9 eV, and can pull its centre too, which comes out at −2.69 eV, so neither is given as a value.", "Part of Pu 6d lies far down, among the s bands, which pull its lower mark down to −10.0 eV, and can pull its centre too, which comes out at −3.04 eV, so neither is given as a value.", "The highest energy at which Rb 4p holds most of the states is −10.92 eV, and the next band begins 0.40 eV above that.", "The remaining notes are on the crystal's structure and ground state.", "The ground state's moments on plutonium are the spins alone, without the orbital moments that spin–orbit coupling brings. The real moments on plutonium, and their order, may be quite different, or they may vanish.", "The magnetic order is undecided, since the lowest states are too close to rank with confidence.", "The gap depends on the order: in r²SCAN+rVV10 and on the same k-points, another state, with opposed spins and no net moment, has a gap that is 0.09 eV wider."]}, "run_times": {"this_property": ["Our DFT code, r²SCAN+rVV10 single point with density of states (12 atoms, 100 k-points, 448-point k-mesh for the density of states, spin-polarised): 3.5 min on 16 vCPUs (AMD EPYC)."]}}